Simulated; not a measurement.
{"formula": "BaCuSeF", "space_group": "P4/nmm", "property": "lattice thermal conductivity", "of": {"temperature_K": 300}, "method": {"name": "harmonic phonons by finite displacements in r²SCAN", "program": "Our DFT code for the forces and phonopy 4.13 for the interpolation, with our own scripts for the force constants and sums", "known_error": "In our tests of r²SCAN, 11 of 136 crystals with a measured structure had an imaginary mode, and in 7 crystals whose lowest mode was at 20i to 73i cm⁻¹, VASP's lay within 9 cm⁻¹ of it."}, "notes": ["The remaining notes are on the crystal's structure and ground state.", "r²SCAN puts Cu's and Ag's filled d levels too high, so such a compound's gap is typically 0.6 to 1.1 eV too narrow, and can close."], "caution": "Some of these results are doubtful; see the notes after them.", "values": {"conductivity_W_per_m_K": null}, "structure": {"origin_choice": 2, "cell": {"a": 4.221, "c": 9.17}, "sites": [["Ba", "2c", 0.25, 0.25, 0.3288], ["Cu", "2a", 0.75, 0.25, 0], ["Se", "2c", 0.25, 0.25, 0.8483], ["F", "2b", 0.75, 0.25, 0.5]], "relaxed_in": "r²SCAN", "starting_structure": "a calculated one from the Materials Project"}, "ground_state": {"method": "r²SCAN", "program": "our DFT code", "energy_above_hull_meV_per_atom": 0, "magnetic_order": "none"}, "notes_on_the_results": {"notes": ["No conductivity was calculated, since the Boltzmann equation needs every phonon to be real.", "There are imaginary modes at 1 of the 8 wavevectors that were calculated. The lowest calculated mode is 9i cm⁻¹ at Z. It has 57% of its kinetic energy on Cu, 26% on Se and 15% on Ba, and moves the atoms mostly perpendicular to c. Cu moves furthest. So the crystal would probably distort at 0 K, unless zero-point motion prevents it. Heat can make such a structure stable, which harmonic phonons can't show."]}, "run_times": {"this_property": ["Our DFT code, r²SCAN single point, 9 runs (8 atoms, 128 k-points): 11 to 24 s each on 4 vCPUs (AMD EPYC), summing to 3.1 min.", "Our DFT code, r²SCAN single point, 24 runs: from 13 s (16 atoms, 64 k-points) to 39 s (32 atoms, 32 k-points) on 16 vCPUs (AMD EPYC), summing to 9.1 min.", "Our DFT code, r²SCAN DFPT permittivity and Born charges with their ground state (8 atoms, 100 k-points, further k-points of its own for the field's response): 78 s on 4 vCPUs (AMD EPYC).", "phonopy, phonon spectrum and thermal properties from given force constants (8 atoms): 2 s on 4 vCPUs (AMD EPYC).", "phonopy, phonon density of states from given force constants (8 atoms): 2 s on 4 vCPUs (AMD EPYC).", "Together these used 2.7 vCPU-hours."]}}